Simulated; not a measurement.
{"title": "A matched pair for the selective deposition of HfO₂: Hf(OtBu)₄, with butanal as the inhibitor, on Ru(0001) and on HfO₂", "precursor": "Hf(OtBu)₄ [tetrakis(tert-butoxo)hafnium]", "inhibitor": "butanal", "co-reactant": "H₂O [water]", "series": ["Selective deposition: each precursor, after butanal, on two surfaces. The first is bare Ru(0001), and the second is amorphous HfO₂ with 6.7 OH per nm²", "Selective deposition: Hf(OtBu)₄ [tetrakis(tert-butoxo)hafnium], after each inhibitor, on two surfaces. The first is bare Ru(0001), and the second is amorphous HfO₂ with 6.7 OH per nm²"], "method": "Plane-wave PAW DFT, on periodic slabs. Learned potentials quenched any glass and proposed the poses and paths, and r²SCAN+rVV10 refined the lowest, so it gives the structures, bond lengths and charges. The other functionals' energies are single points on those structures, with hybrids only where the slab has a gap. A lower pose or path may exist, and only a few sorts of first reaction were searched. On a layer those were up to three sorts at what is left of the surface, and one attack on the inhibitor.", "known_errors": "Such calculations failed our test of whether they predict a measured selectivity. A kinetic rule, which we fixed beforehand, turned their energies into a call of growth on one surface, on the other, or with no selectivity. It was right for 22 of 50 published cases (44%), where always saying “no selectivity” is right for 25. Of the 25 selective cases it got 6 and had 3 backwards, and it called 9 of the other 25 selective. Where all the functionals agreed it was right for 19 of 38. On 24 further cases it got 11, as does that same guess. This tests the slabs, the energies and that rule together, and says nothing of any one energy's accuracy. The simpler comparisons of rates that are given here weren't tested themselves, and neither they nor the methods' agreement should be read as a forecast of whether or where a film grows. Each surface is one small, ideal patch, which is taken to stay as it is. A rate is that of the most reactive site that was found, however scarce, so a face with few such sites can seem as reactive as one with many. Steps, grain boundaries, dirt, later reactions, the precursor's decomposition in the gas and the growth of nuclei are left out, so a ratio of first steps' rates isn't a film's selectivity. This method's transition states missed our check against measurements: r²SCAN+rVV10 put 18 of 19, mostly of small molecules on silicon and metals, lower against the gas than experiments do, and was off by 0.38 eV on average (76% of their mean size, or 3.7 decades in a rate at 250 °C), and rev-vdW-DF2 by 0.30 eV (59%). A second check judged r²SCAN+rVV10's mean errors by pass marks that we fixed beforehand. Its measurements are mostly of small molecules, and its desorptions mostly of weakly bound ones, near 200 K. The 55 free-energy barriers to desorption from metals were 22% off, mostly too high, which passes, but is no better than guessing one value for all (rev-vdW-DF2 was 30% off, mostly too low, and misses). Without Au and Ag r²SCAN+rVV10's error is 32%, which would miss. The 31 on bare oxides and graphite were 18% off, which passes (rev-vdW-DF2 was 29% off, and misses). The 20 prefactors of desorption were 1.5 decades off, mostly too high, which only just passes, but is no better than guessing one value for all. The 16 free-energy barriers to a first reaction on metals were 26% off, mostly too low, which misses (rev-vdW-DF2 was 26% off, mostly too low, and misses). The 14 free-energy barriers to a layer's decomposition on metals were 51% off, mostly too high, which misses, and is no better than guessing one value for all (rev-vdW-DF2 was 50% off, and misses). The worst was four times too high, in a perfect layer that left its fragments no free site, and 3 more layers gave no value. The 10 chances that a precursor reacts at a collision were 4.2 decades off, too high in 8, which misses, and is no better than guessing one value for all (rev-vdW-DF2 was 4.0 decades off, too high in 8, and misses). About half of those references are our estimates from the dose that saturates a face, whereas the calculation is for its best site. The 12 chances that H₂ or CH₄ reacts at a collision with a metal were 1.6 decades off, too high in 12, which passes (rev-vdW-DF2 was 1.0 decades off, too high in 10, and passes). The 43 full layers' densities were 27% off, which misses. On metals the outcome was right for 42 of 43 molecules that react on heating, and 18 of 27 that leave whole, which misses. Another 5 of its slowest cases hadn't ended. No rate was checked for a precursor of Mo, Ru or Hf, on a native oxide, or for any precursor on a layer.", "definitions": "Energies are electronic ones, in eV, with no zero-point term. A binding energy, a top and a reaction energy count from the surface and the molecule apart, and are negative where they lie lower. A reaction's top is its highest saddle, or what stands in for one, and its products may lie higher still. Its barrier is that top above the whole molecule's bound state, as it's given. No barrier was searched between that state and the gas or a path's start, so the desorption barrier is taken as the binding's size. A reaction's values are those of the site where its path was followed, and its product may lie lower at another. A table of the fastest reaction's rates takes each method's own fastest at each temperature. But on a layer each reaction's way in from the gas was followed too, and gives the top where it's the harder step. A layer's loss counts from the intact layer, with any co-reactant apart. It's that of one of the better-held molecules, so a weaker one may go sooner, and the last ones later. A method that has no value for it is given r²SCAN+rVV10's in the fates. Those and the uptakes are a freshly dosed layer's, before any co-reactant. A star marks what is bound to the surface, and ·H a molecule or ligand that has taken up a hydrogen.", "rates": {"about": "Rates are by transition-state theory, from each named method's energies on r²SCAN+rVV10's structures, with a value for each temperature. The spread is the range of the methods' logarithms. rev-vdW-DF2 and optB88-vdW are close kin, so their agreement shows little. Gases are ideal, with their translation, rigid rotation, symmetry number and spin. Calculated vibrations are r²SCAN+rVV10's harmonic ones, of the whole molecule and of the surface's light atoms that it engages. A small imaginary one counts as real, and any under 50 cm⁻¹ is raised to that. Estimated vibrations come from a rule of ours, which turns a gas's rigid motions into soft vibrations and is fitted to calculated ones, so their prefactors are only typical ones. On 919 calculated states, most of them outside that fit, it misses the free energy's thermal part by 12% on average (about 13-fold in a rate at 280 °C), and by far more with bulky ligands, so it's shifted to match a like calculated state where there is one. For a bulky precursor that is bonded or reacting on an insulator's layer, that shift instead comes from fits of ours to how tightly its structure is held, made on about 4,000 calculated states. With each face left out in turn, they miss those states' thermal part by 5% on average (about threefold in a rate at 250 °C). They're less sure in the most crowded states, and at a top that is no saddle. On a conductor's layer the same fits are used, and are less sure, since they were made on insulators. They're corrected there by half of their mean miss on the clean face, for that precursor or else for others. Every site is taken to cover 0.2 nm², to match the calculated one, to ignore its neighbours and to trap each molecule that strikes it while it's empty. Desorption follows from that by detailed balance. “At once” marks a constant over kT/h, about 10¹³ s⁻¹, where this theory fails and no spread is given. A reaction's rate is how fast an unreacted site is converted for good, if that were its only reaction. A product can fall back until its by-product leaves, or until a further step uses it up, which is assumed to take a second. Only the time that a site spends unreacted is counted, so a rate can exceed that step's. A layer's group that leaves as a molecule counts as lost only once it's in the gas. An H atom that splits off an arriving molecule on a metal is assumed not to return. The rate includes the wait for a molecule, so it can't exceed the collisions, and methods that all reach that limit may still differ on the barrier. Tunnelling, other conformers and a weakly bound molecule's free gliding are left out, so the spread isn't the whole error. These are single steps on an ideal face, and not rates of growth.", "celsius": [150, 250, 350], "pressures_Pa": {"precursor": 10, "inhibitor": 100, "co-reactant": 100}}, "surfaces": {"Ru(0001)": {"is": "bare Ru(0001)", "work_function_eV": {"r²SCAN+rVV10": 5.14}}, "HfO₂": {"is": "amorphous HfO₂ with 6.7 OH per nm²", "note": "This is one patch of 1.2 nm² of one glass, whose sites differ from each other and from other patches'.", "slab's_band_edges_from_the_vacuum_eV": {"r²SCAN+rVV10": {"highest_filled": -5.68, "lowest_empty": -1.39}, "HSE06-D3(BJ)": {"highest_filled": -6.37, "lowest_empty": -1.07}}}}, "precursor_on_the_clean_surfaces": {"Ru(0001)": {"cell": "1.57 nm², 100 atoms before the gas, 3×3 k-points and 540 eV", "whole_molecule": {"held_by": "4 bonds between its Hf and the face's Ru and 2 bonds between its O and the face's Ru", "shortest_distances_Å": {"its Hf to the face's Ru": 2.95, "its O to the face's Ru": 2.15}, "its_most_stretched_bond": "Hf–O, by 13%", "bader_charge_of_the_bound_molecule_e": -0.07, "binding_energy_eV": {"r²SCAN+rVV10": -2.9, "rev-vdW-DF2": -2.1, "optB88-vdW": -2.38, "spread": "0.80 eV (28%)"}, "vibrations": "calculated", "desorption": {"log10_prefactor_per_second_at_250_C": 22.7, "log10_rate_constant_per_second": {"r²SCAN+rVV10": [-12.5, -5.8, -1.2], "rev-vdW-DF2": [-3.0, 2.0, 5.3], "optB88-vdW": [-6.2, -0.7, 3.0], "spread": [9.5, 7.8, 6.5]}}}, "fastest_reaction_by_r²SCAN+rVV10_at_250_C": {"equation": "Hf(OtBu)₄ → C₁₆H₃₅HfO₄* + H*, by C–H scission", "sort": "scission of one of its C–H bonds", "lengths_at_its_top_Å": {"C–H, parting": 1.55}, "bader_charge_of_the_gas's_atoms_at_its_end_e": -0.62, "barrier_eV": {"r²SCAN+rVV10": 0.58, "rev-vdW-DF2": 0.55, "optB88-vdW": 0.66, "spread": "0.11 eV (19%)"}, "top_eV": {"r²SCAN+rVV10": -2.32, "rev-vdW-DF2": -1.55, "optB88-vdW": -1.72, "spread": "0.77 eV (33%)"}, "reaction_energy_eV": {"r²SCAN+rVV10": -3.14, "rev-vdW-DF2": -2.28, "optB88-vdW": -2.42, "spread": "0.86 eV (27%)"}, "vibrations": "calculated and estimated", "log10_prefactor_per_second_at_250_C": 13.2}, "log10_rate_of_the_fastest_reaction_per_site_per_second": {"r²SCAN+rVV10": [4.1, 4.0, 4.0], "rev-vdW-DF2": [4.1, 4.0, 4.0], "optB88-vdW": [4.1, 4.0, 4.0], "spread": [0.0, 0.0, 0.0]}, "other_reactions": [{"equation": "Hf(OtBu)₄ → Hf(OtBu)₃* + OtBu*", "doubts": ["Some of these results are doubtful; see the notes after them."], "r²SCAN+rVV10": {"top_eV": -2.44, "reaction_energy_eV": -3.35}, "notes_on_the_results": {"doubts": ["Another proposed path, which might be lower, came to nothing in DFT.", "Its saddle is very loose, or another motion's.", "On its path the molecule comes near its periodic image, so the values include that contact.", "Its reaction energy is that of a lower form of the product, to which no way was calculated."]}}]}, "HfO₂": {"cell": "2.39 nm², 210 atoms before the gas, 1×1 k-points and 540 eV", "whole_molecule": {"held_by": "2 bonds between its Hf and the face's O, 1 bond between its O and the face's Hf and 3 hydrogen bonds between its O and the face's H", "shortest_distances_Å": {"its Hf to the face's O": 2.16, "its O to the face's Hf": 2.27, "its O to the face's H": 1.61}, "its_most_stretched_bond": "Hf–O, by 17%", "bader_charge_of_the_bound_molecule_e": 0.02, "binding_energy_eV": {"r²SCAN+rVV10": -2.5, "rev-vdW-DF2": -1.85, "optB88-vdW": -2.44, "HSE06-D3(BJ)": -2.52, "ωB97M-V": -2.71, "spread": "0.86 eV (34%)"}, "vibrations": "calculated", "desorption": {"log10_prefactor_per_second_at_250_C": 25.4, "log10_rate_constant_per_second": {"r²SCAN+rVV10": [-3.1, 2.4, 6.1], "rev-vdW-DF2": [4.8, 8.7, 11.4], "optB88-vdW": [-2.4, 3.0, 6.5], "HSE06-D3(BJ)": [-3.2, 6.0], "ωB97M-V": [-5.5, 0.4, 4.4]}}}, "fastest_reaction_by_r²SCAN+rVV10_at_250_C": {"equation": "O–H* + Hf(OtBu)₄ → O–Hf(OtBu)₃* + tBuOH", "sort": "exchange of its OtBu with the face's O–H", "lengths_at_its_top_Å": {"O–H, parting": 1.21, "H–O, forming": 1.22, "Hf–O, forming": 2.18}, "barrier_eV": {"r²SCAN+rVV10": 0.43, "rev-vdW-DF2": 0.34, "optB88-vdW": 0.39, "HSE06-D3(BJ)": 0.38, "ωB97M-V": 0.58, "spread": "0.24 eV (56%)"}, "top_eV": {"r²SCAN+rVV10": -2.08, "rev-vdW-DF2": -1.5, "optB88-vdW": -2.05, "HSE06-D3(BJ)": -2.13, "ωB97M-V": -2.12, "spread": "0.63 eV (30%)"}, "reaction_energy_with_the_by_product_in_the_gas_eV": {"r²SCAN+rVV10": -1.41, "rev-vdW-DF2": -1.07, "optB88-vdW": -1.36, "HSE06-D3(BJ)": -1.52, "ωB97M-V": -1.38, "spread": "0.45 eV (32%)"}, "desorption_barrier_of_the_by_product_eV": {"r²SCAN+rVV10": 0.82, "rev-vdW-DF2": 0.6, "optB88-vdW": 0.87, "HSE06-D3(BJ)": 0.81, "ωB97M-V": 0.93, "spread": "0.33 eV (40%)"}, "vibrations": "calculated", "log10_prefactor_per_second_at_250_C": 13.3, "notes_on_the_results": {"doubts": ["A neighbouring proton served, and at the path's end its group hasn't got the reacting group's own in return."]}}, "log10_rate_of_the_fastest_reaction_per_site_per_second": {"r²SCAN+rVV10": [4.1, 4.0, 4.0], "rev-vdW-DF2": [4.1, 4.0, 3.7], "optB88-vdW": [4.1, 4.0, 4.0], "HSE06-D3(BJ)": [4.1, 4.0, 4.0], "ωB97M-V": [4.1, 4.0, 4.0], "spread": [0.0, 0.0, 0.3]}, "other_reactions": [{"equation": "Hf(OtBu)₄ → Hf(OtBu)₃* + OtBu*", "doubts": ["Its top is the highest structure on the lowest way through all that DFT's search calculated, and may be no true saddle.", "Some of these results are doubtful; see the notes after them."], "r²SCAN+rVV10": {"top_eV": -1.57, "reaction_energy_eV": -1.97}, "notes_on_the_results": {"doubts": ["At 250 °C its product mostly falls back.", "Its reaction energy is that of a lower form of the product, to which no way was calculated."]}}]}}, "inhibitor_on_the_clean_surfaces": {"Ru(0001)": {"cell": "1.01 nm², 64 atoms before the gas, 3×3 k-points and 540 eV", "whole_molecule": {"held_by": "2 bonds between its C and the face's Ru, 2 bonds between its O and the face's Ru and 1 bond between its H and the face's Ru", "shortest_distances_Å": {"its C to the face's Ru": 2.16, "its O to the face's Ru": 2.12, "its H to the face's Ru": 1.82}, "its_most_stretched_bond": "C–O, by 12%", "bader_charge_of_the_bound_molecule_e": -0.56, "binding_energy_eV": {"r²SCAN+rVV10": -1.67, "rev-vdW-DF2": -1.35, "optB88-vdW": -1.28, "spread": "0.39 eV (23%)"}, "vibrations": "calculated", "desorption": {"log10_prefactor_per_second_at_250_C": 18.3, "log10_rate_constant_per_second": {"r²SCAN+rVV10": [-1.5, 4.8], "rev-vdW-DF2": [2.2, 5.3, 7.4], "optB88-vdW": [3.1, 6.0, 8.0]}}}, "fastest_reaction_by_r²SCAN+rVV10_at_250_C": {"equation": "butanal → C₄H₇O* + H*, by C–H scission", "doubts": ["Some of these results are doubtful; see the notes after them."], "sort": "scission of one of its C–H bonds", "lengths_at_its_top_Å": {"C–H, parting": 1.49}, "bader_charge_of_the_gas's_atoms_at_its_end_e": -0.89, "barrier_eV": {"r²SCAN+rVV10": 0.11, "rev-vdW-DF2": 0.15, "optB88-vdW": 0.22, "spread": "0.11 eV (100%)"}, "top_eV": {"r²SCAN+rVV10": -1.56, "rev-vdW-DF2": -1.21, "optB88-vdW": -1.06, "spread": "0.50 eV (32%)"}, "reaction_energy_eV": {"r²SCAN+rVV10": -2.26, "rev-vdW-DF2": -1.88, "optB88-vdW": -1.74, "spread": "0.52 eV (23%)"}, "vibrations": "calculated", "log10_prefactor_per_second_at_250_C": 13.0, "notes_on_the_results": {"doubts": ["Its reaction energy is that of a lower form of the product, to which no way was calculated."]}}, "log10_rate_of_the_fastest_reaction_per_site_per_second": {"r²SCAN+rVV10": [5.5, 5.4, 5.4], "rev-vdW-DF2": [5.5, 5.4, 5.4], "optB88-vdW": [5.5, 5.4, 5.4], "spread": [0.0, 0.0, 0.0]}}, "HfO₂": {"cell": "1.19 nm², 105 atoms before the gas, 1×1 k-points and 540 eV", "whole_molecule": {"held_by": "1 bond between its O and the face's Hf", "shortest_distances_Å": {"its O to the face's Hf": 2.38}, "bader_charge_of_the_bound_molecule_e": 0.0, "binding_energy_eV": {"r²SCAN+rVV10": -1.22, "rev-vdW-DF2": -1.01, "optB88-vdW": -1.24, "HSE06-D3(BJ)": -1.23, "ωB97M-V": -1.28, "spread": "0.27 eV (22%)"}, "vibrations": "calculated", "desorption": {"log10_prefactor_per_second_at_250_C": 17.8, "log10_rate_constant_per_second": {"r²SCAN+rVV10": [4.5, 7.1, 8.8], "rev-vdW-DF2": [7.0, 9.1, 10.5], "optB88-vdW": [4.4, 7.0, 8.7], "HSE06-D3(BJ)": [4.5, 7.0, 8.7], "ωB97M-V": [3.9, 6.5, 8.3], "spread": [3.1, 2.6, 2.2]}}}, "fastest_reaction_by_r²SCAN+rVV10_at_250_C": {"equation": "butanal → C₄H₇O* + H*, as an enolate", "doubts": ["Some of these results are doubtful; see the notes after them."], "sort": "loss of a proton from the carbon next to its C=O", "lengths_at_its_top_Å": {"C–H, parting": 1.37, "H–O, forming": 1.28, "O–Hf, forming": 2.19}, "bader_charge_of_the_gas's_atoms_at_its_end_e": -0.1, "barrier_eV": {"r²SCAN+rVV10": 0.86, "rev-vdW-DF2": 0.85, "optB88-vdW": 0.95, "HSE06-D3(BJ)": 0.96, "ωB97M-V": 1.2, "spread": "0.35 eV (41%)"}, "top_eV": {"r²SCAN+rVV10": -0.36, "rev-vdW-DF2": -0.16, "optB88-vdW": -0.28, "HSE06-D3(BJ)": -0.27, "ωB97M-V": -0.08, "spread": "0.28 eV (78%)"}, "reaction_energy_eV": {"r²SCAN+rVV10": -0.99, "rev-vdW-DF2": -0.76, "optB88-vdW": -0.91, "HSE06-D3(BJ)": -1.02, "ωB97M-V": -0.86, "spread": "0.26 eV (26%)"}, "vibrations": "calculated", "log10_prefactor_per_second_at_250_C": 12.6, "notes_on_the_results": {"doubts": ["By r²SCAN+rVV10 at 250 °C its product mostly falls back, so its rate rests on the assumed further step, and would be higher if that is quicker.", "Its reaction energy is that of a lower form of the product, to which no way was calculated."]}}, "log10_rate_of_the_fastest_reaction_per_site_per_second": {"r²SCAN+rVV10": [-5.0], "rev-vdW-DF2": [-4.0, -5.7, -6.8], "optB88-vdW": [-3.4, -4.3, -5.6], "HSE06-D3(BJ)": [-2.0, -3.2, -4.7], "ωB97M-V": [-4.2, -4.6, -5.8]}, "other_reactions": [{"equation": "butanal → butanal*, bound by its C and its O", "r²SCAN+rVV10": {"top_eV": -0.85, "reaction_energy_eV": -0.92}, "notes_on_the_results": {"doubts": ["At 250 °C its product mostly falls back."]}}, {"equation": "O–H* + butanal → O–(butanal·H)*", "r²SCAN+rVV10": {"reaction_energy_eV": -0.75}, "notes_on_the_results": {"doubts": ["At 250 °C its product mostly falls back.", "A neighbouring proton served, and at the path's end its group hasn't got the reacting group's own in return."]}}]}}, "inhibitor_layers": {"Ru(0001)": {"form": "a layer of C₄H₇O from butanal, held by C–Ru and O–Ru bonds (butanal → C₄H₇O* + ½ H₂)", "molecules_in_the_cell": 6, "molecules_per_nm2": 3.8, "height_Å": 4.8, "bonds_to_the_face": {"C–Ru": {"for_each_molecule": 3.0, "mean_Å": 2.32}, "O–Ru": {"for_each_molecule": 1.5, "mean_Å": 2.18}}, "share_of_the_face_hidden_from_above": 0.96, "widest_opening_from_above_Å": 0.7, "widest_opening_with_one_missing_Å": 2.8, "energy_of_adding_the_first_eV": {"r²SCAN+rVV10": -1.62, "rev-vdW-DF2": -1.35, "optB88-vdW": -1.27, "spread": "0.35 eV (22%)"}, "loss_by_H₂O": {"equation": "C₄H₇O* + H₂O → butanal + OH*", "doubts": ["Some of these results are doubtful; see the notes after them."], "top_eV": {"rev-vdW-DF2": 0.17, "optB88-vdW": 0.21}, "reaction_energy_with_the_by_product_in_the_gas_eV": {"rev-vdW-DF2": 0.55, "optB88-vdW": 0.58}, "vibrations": "calculated", "log10_rate_per_molecule_per_second": {"optB88-vdW": [-0.5]}, "notes_on_the_results": {"doubts": ["This is of H₂O's binding. The face has rearranged under the bound molecule, in that 1 of its Ru–O bonds parted. The binding includes that, and no barrier to it was searched for.", "The layer is crowded, in that its weakest molecule gains 0.3 eV less than a lone one in r²SCAN+rVV10. Any one molecule's loss can relieve that, so a fast loss may only thin the layer."]}}}, "HfO₂": {"no_layer": "No layer was built, since by r²SCAN+rVV10 the whole molecule leaves within a second even at 100 °C, and no reaction that was found would leave a lasting product within an hour at 1 kPa and up to 400 °C."}}, "precursor_on_a_full_layer": {"Ru(0001)": {"cell": "1.57 nm², with 172 atoms in the slab and its layer, 2×2 k-points and a cutoff of 540 eV", "whole_molecule": {"held_by": "no bond or hydrogen bond, going by distances", "shortest_distances_Å": {"its Hf to an inhibitor's H": 3.04}, "height_of_its_Hf_above_the_undisturbed_layer's_highest_heavy_atom_Å": 2.8, "bader_charge_of_the_bound_molecule_e": 0.02, "binding_energy_eV": {"r²SCAN+rVV10": -1.11, "rev-vdW-DF2": -0.91, "optB88-vdW": -1.38, "spread": "0.47 eV (42%)"}, "vibrations": "estimated", "desorption": {"log10_prefactor_per_second_at_250_C": 20.8, "log10_rate_constant_per_second": {"r²SCAN+rVV10": [9.0, 11.3, 12.8], "rev-vdW-DF2": [11.3, "at once", "at once"], "optB88-vdW": [5.7, 8.6, 10.5], "spread": [5.6, null, null]}}}, "fastest_reaction_by_r²SCAN+rVV10_at_250_C": {"equation": "Hf(OtBu)₄ → C₁₆H₃₅HfO₄* + H*, by C–H scission", "doubts": ["Some of these results are doubtful; see the notes after them."], "sort": "scission of one of its C–H bonds", "lengths_at_its_top_Å": {"C–H, parting": 1.84}, "barrier_eV": {"r²SCAN+rVV10": 1.91, "rev-vdW-DF2": 1.92, "optB88-vdW": 1.86, "spread": "0.06 eV (3%)"}, "top_eV": {"r²SCAN+rVV10": 0.8, "rev-vdW-DF2": 1.0, "optB88-vdW": 0.48, "spread": "0.52 eV (65%)"}, "reaction_energy_eV": {"r²SCAN+rVV10": 0.72, "rev-vdW-DF2": 0.94, "optB88-vdW": 0.39, "spread": "0.55 eV (76%)"}, "vibrations": "estimated", "log10_prefactor_per_second_at_250_C": 11.4, "notes_on_the_results": {"doubts": ["By r²SCAN+rVV10 at 250 °C its H could return within a second, so its rate holds only if that H is carried off.", "The search moved inhibitors by up to 2.2 Å across the face, and the energies include that. No barrier to those moves was calculated, so the layer may block more than this shows."]}}, "log10_rate_of_the_fastest_reaction_per_site_per_second": {"r²SCAN+rVV10": [-14.1, -12.5, -11.4], "rev-vdW-DF2": [-16.5, -14.4, -13.0], "optB88-vdW": [-10.2, -9.3, -8.7], "spread": [6.3, 5.1, 4.3]}, "other_reactions": [{"equation": "Hf(OtBu)₄ → Hf(OtBu)₃* + OtBu*", "doubts": ["Some of these results are doubtful; see the notes after them."], "r²SCAN+rVV10": {"top_eV": 2.03, "reaction_energy_eV": 0.76}, "notes_on_the_results": {"doubts": ["The search moved inhibitors by up to 2.4 Å across the face, and the energies include that. No barrier to those moves was calculated, so the layer may block more than this shows."]}}]}}, "precursor_on_a_layer_with_one_molecule_missing": {"Ru(0001)": {"cell": "1.57 nm², with 160 atoms in the slab and its layer, 2×2 k-points and a cutoff of 540 eV", "doubts": ["Some of these results are doubtful; see the notes after them."], "whole_molecule": {"held_by": "no bond or hydrogen bond, going by distances", "shortest_distances_Å": {"its Hf to an inhibitor's H": 3.0}, "height_of_its_Hf_above_the_undisturbed_layer's_highest_heavy_atom_Å": 2.0, "bader_charge_of_the_bound_molecule_e": 0.02, "binding_energy_eV": {"r²SCAN+rVV10": -1.27, "rev-vdW-DF2": -1.0, "optB88-vdW": -1.57, "spread": "0.57 eV (45%)"}, "vibrations": "estimated", "desorption": {"log10_prefactor_per_second_at_250_C": 20.8, "log10_rate_constant_per_second": {"r²SCAN+rVV10": [7.1, 9.7, 11.5], "rev-vdW-DF2": [10.3, 12.3, "at once"], "optB88-vdW": [6.8, 9.1]}}}, "fastest_reaction_by_r²SCAN+rVV10_at_250_C": {"equation": "Hf(OtBu)₄ → C₁₆H₃₅HfO₄* + H*, by C–H scission", "doubts": ["Some of these results are doubtful; see the notes after them."], "sort": "scission of one of its C–H bonds", "lengths_at_its_top_Å": {"C–H, parting": 1.55}, "barrier_eV": {"r²SCAN+rVV10": 0.99, "rev-vdW-DF2": 1.09, "optB88-vdW": 1.3, "spread": "0.31 eV (31%)"}, "top_eV": {"r²SCAN+rVV10": -0.28, "rev-vdW-DF2": 0.09, "optB88-vdW": -0.26, "spread": "0.37 eV (132%)"}, "vibrations": "estimated", "log10_prefactor_per_second_at_250_C": 11.7, "notes_on_the_results": {"doubts": ["By r²SCAN+rVV10 at 250 °C its H could return within a second, so its rate holds only if that H is carried off."]}}, "log10_rate_of_the_fastest_reaction_per_site_per_second": {"r²SCAN+rVV10": [-0.6, -1.5, -2.1], "rev-vdW-DF2": [-5.0, -5.1, -5.1], "optB88-vdW": [-1.4, -1.6, -2.2], "spread": [4.4, 3.6, 3.0]}, "other_reactions": [{"equation": "Hf(OtBu)₄ → Hf(OtBu)₃* + OtBu*", "doubts": ["Some of these results are doubtful; see the notes after them."], "r²SCAN+rVV10": {"top_eV": 0.92}, "notes_on_the_results": {"doubts": ["Its saddle wasn't followed down to the reactants and the products.", "The search moved inhibitors by up to 2.4 Å across the face, and the energies include that. No barrier to those moves was calculated, so the layer may block more than this shows."]}}, {"equation": "[C₄H₇O]* + Hf(OtBu)₄ → OtBu* + [C₄H₇O]Hf(OtBu)₃*, where the inhibitor's group is in square brackets"}], "notes_on_the_results": {"doubts": ["The search moved inhibitors by up to 1.5 Å across the face, and the energies include that. No barrier to those moves was calculated, so the layer may block more than this shows."]}}}, "comparison": {"about": "These are calculated steps on ideal slabs, and no forecast of whether or where a film grows, even where the methods agree. A rule that we built on such steps called 22 of 50 published cases of selective deposition rightly (44%), where always saying “no selectivity” gets 25. What follows comes from the same states as the rates above. The precursor's uptake is how often an empty site gains it for at least a second. Where the bound molecule stays that long, every collision is assumed to count, less any that a calculated saddle before that state turns back. Otherwise it's the collisions times the chance of its likeliest reaction that leaves its central atom there. It has a range where a product can fall back or carry that atom off, or where the whole molecule, if it ignored its neighbours, would fill most sites but leaves within a second, as the further step that uses that state up takes a second or no time. Where r²SCAN+rVV10 has a by-product leave within that second, its calculated exit is the further step, and gives no range. By our own criterion the inhibitor stays where a lone molecule takes the layer's form within 100 s at 100 Pa, and then can't return to the gas within a second. A form that loses an H to a metal, or an acidic one to a bare metallic nitride's N or a metal's adsorbed O (whose hop to the metal is assumed), stays instead unless it's over 0.2 eV uphill in free energy, with that H adsorbed or gone as H₂ at 0.1 Pa, and always where we lack the H's energy. The layer is then taken to be complete, unless heat removes one of its molecules, or takes one over the top of a scission on a metal (other than a β hydrogen's), within a second, which may only thin it, and the precursor then has no rate. Nor has it where a form that wouldn't last crosses such a top, or loses one of two fragments other than H, sooner than it returns to the gas. Otherwise, where no form stays the surface is taken to be clean, though a few molecules may still break there, and where only another form does, whose layer wasn't calculated, the precursor has no rate. A layer is full by our own cut-off on what a further molecule gains, and a missing molecule's site is as it was before the inhibitor came. Further bonds, cross-links and reactions of a molecule's leftover ligands are left out, and only a few sorts of loss were searched. A form that has given off a by-product is assumed not to return, though on a hydroxylated oxide it might, by taking a neighbouring OH's proton.", "the_inhibitor's_fate": {"Ru(0001)": {"note": "These leave out its decomposition, which has no calculated rate.", "r²SCAN+rVV10": ["stays unless it decomposes", "stays unless it decomposes", "stays unless it decomposes"], "rev-vdW-DF2": ["stays unless it decomposes", "stays unless it decomposes", "stays unless it decomposes"], "optB88-vdW": ["stays unless it decomposes", "stays unless it decomposes", "stays unless it decomposes"]}, "HfO₂": {"r²SCAN+rVV10": ["doesn't stay", "doesn't stay", "doesn't stay"], "rev-vdW-DF2": ["doesn't stay", "doesn't stay", "doesn't stay"], "optB88-vdW": ["doesn't stay", "doesn't stay", "doesn't stay"], "HSE06-D3(BJ)": ["doesn't stay", "doesn't stay", "doesn't stay"], "ωB97M-V": ["doesn't stay", "doesn't stay", "doesn't stay"]}}, "log10_of_the_precursor's_uptake_on_Ru(0001)_over_that_on_HfO₂": {"without the inhibitor": {"r²SCAN+rVV10": [0.0, 0.0, 0.0], "rev-vdW-DF2": [0.0, 0.0, 0.3], "optB88-vdW": [0.0, 0.0, 0.0], "spread": [0.0, 0.0, 0.3]}}, "at_250_C": {"without the inhibitor": "By r²SCAN+rVV10, on Ru(0001) the precursor binds by 2.9 eV and stays, and is assumed to be taken up at every collision, which is an upper limit, as any barrier on its way in is left out. On HfO₂ the precursor is taken up by reacting (O–H* + Hf(OtBu)₄ → O–Hf(OtBu)₃* + tBuOH), at about 10^4 s⁻¹. Its calculated uptake is within tenfold on the two by all 3 methods. It's over 1 s⁻¹ on both by all 3 methods."}}}